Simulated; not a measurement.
{"material": "amorphous Sc₀.₇Si₀.₃O₁.₄₁N₀.₁₆ on Ge", "family": "amorphous insulators on silicon, germanium and other cubic channels", "design": {"channel": "Ge", "host": "Sc", "guest": "Si", "share": 0.3, "nitrogen": 0.1}, "what": "one periodic stack of amorphous Sc₀.₇Si₀.₃O₁.₄₁N₀.₁₆ and Ge(001), with two interfaces", "formula": "Sc38Ge88N10O90Si16", "method": "A stack is periodic, with two abrupt interfaces on Ge(001), and has no native oxide, interlayer, hydrogen or fixed charge. The insulator has just enough extra anions to take the electrons of the faces' cut bonds. The insulator was melted and quenched between the faces by the learned potential PET-MAD, with every mass set to 25 u, under restraints that keep the channel whole, its back bonds free of anions, the anions apart and the film unpolarised. Then r²SCAN relaxed it for up to about eight steps at one k-point, with the channel's inner planes held, and lined up the two sides by the potentials at their atoms. The insulator's edges are medians over 6 cells of the glass alone, which PET-MAD quenched and r²SCAN relaxed. They are from PBE0 with 1/ε∞ of exact exchange, in one snapshot of PET-MAD's zero-point and 300 K vibrations. The channel's edges are HSE06's at r²SCAN's lattice, with the valence edge raised as spin–orbit coupling raises r²SCAN's. The code is our DFT code, but for the channel's lattice and spin–orbit shift and the glass's ε∞, which are VASP's.", "check_against_measurements": {"summary": "This method failed its check, against internal photoemission from one group on 12 channels and photoemission from seven groups on silicon. Between channels, a change in the insulator's conduction edge over the channel's valence edge was 0.68 eV off (root mean square), where 0.5 was allowed and predicting no change gives 0.70. A change of insulator was 0.69 eV off for electrons, against 0.64, and 0.87 for holes, against 0.92. Without silica, both were about twice as far off as predicting no change. Against internal photoemission, the conduction edges of insulators other than silica lay 0.5 eV too low on silicon, on average, and 0.5 eV too high on germanium. Barriers for holes were 0.7 eV too high on average, and Al₂O₃'s and HfO₂'s on silicon 0.9 to 2.3 eV too high. Nine of the alloy channels weren't compared, SiGe among them. The channel's gap, which the barrier for electrons subtracts, is unchecked, as are the density, the permittivity and the bonds.", "properties": {}}, "caveats": ["The potential feels no long-range field, and it sets where the ions near the interface end up, and so the interface's dipole. Melting eight pairs again in r²SCAN moved their mean barriers by up to 0.7 eV, and the standard errors leave that out.", "A stack has a gap if r²SCAN gives it over 0.3 eV at its one k-point. The others are averaged in, and the mean is unsound if they are the majority.", "By our own rule, a cell is partly crystallised if its cations' strongest Bragg peak is over half a perfect crystal's. Glassy ones have 0.15 to 0.4 of it, and some lie between.", "The hybrid's gaps of these glasses can miss those of real films by about 2 eV either way. Silica's is 9.9 eV against a measured 8.9 (Afanas'ev and Stesmans, 2000)."], "this_stack": {"electron_barrier_ev": 3.381, "hole_barrier_ev": 1.894, "r2scan_gap_at_one_k_point_ev": 0.031}, "mean_of_all_stacks": {"electron_barrier_ev": 2.666, "hole_barrier_ev": 2.61, "percent_with_a_gap": 70.0}, "partly_crystallised": false, "strongest_bragg_peak_of_the_cations": 0.161, "mean_atom_of_the_channel_faces": {"bonds_to_insulator_anions": 1.875, "bonds_to_insulator_cations": 0.062, "bonds_along_the_face": 0.125, "share_with_under_four_bonds": 0.0}, "largest_force_left_ev_angstrom": 0.071, "quench_ps": 13.8, "structure_from_learned_potential": {"lattice_angstrom": [[11.361, 0.0, 0.0], [0.0, 11.361, 0.0], [0.0, 0.0, 33.452]], "sites_fractional": [["Ge", 0.0049, 0.0011, 0.4233], ["Ge", 0.2918, 0.2996, 0.4231], ["Ge", 0.9941, 0.4806, 0.4296], ["Ge", 0.2751, 0.7822, 0.4243], ["Ge", 0.502, 0.9825, 0.4287], ["Ge", 0.7776, 0.2567, 0.4183], ["Ge", 0.5058, 0.4937, 0.4195], ["Ge", 0.7172, 0.69, 0.4368], ["Ge", 0.1333, 0.3869, 0.3816], ["Ge", 0.3857, 0.1282, 0.3869], ["Ge", 0.133, 0.8811, 0.3812], ["Ge", 0.3785, 0.631, 0.3831], ["Ge", 0.6317, 0.3698, 0.3795], ["Ge", 0.8835, 0.1175, 0.378], ["Ge", 0.6363, 0.8562, 0.3884], ["Ge", 0.8746, 0.6219, 0.3883], ["Ge", 0.0075, 0.253, 0.3397], ["Ge", 0.2557, 0.0085, 0.3408], ["Ge", 0.0, 0.7496, 0.3429], ["Ge", 0.2539, 0.5093, 0.3393], ["Ge", 0.5013, 0.248, 0.34], ["Ge", 0.7469, 0.9932, 0.3414], ["Ge", 0.5044, 0.7528, 0.3409], ["Ge", 0.756, 0.503, 0.3405], ["Ge", 0.125, 0.125, 0.2972], ["Ge", 0.375, 0.375, 0.2972], ["Ge", 0.125, 0.625, 0.2972], ["Ge", 0.375, 0.875, 0.2972], ["Ge", 0.625, 0.125, 0.2972], ["Ge", 0.875, 0.375, 0.2972], ["Ge", 0.625, 0.625, 0.2972], ["Ge", 0.875, 0.875, 0.2972], ["Ge", 0.0, 0.0, 0.2547], ["Ge", 0.25, 0.25, 0.2547], ["Ge", 0.0, 0.5, 0.2547], ["Ge", 0.25, 0.75, 0.2547], ["Ge", 0.5, 0.0, 0.2547], ["Ge", 0.75, 0.25, 0.2547], ["Ge", 0.5, 0.5, 0.2547], ["Ge", 0.75, 0.75, 0.2547], ["Ge", 0.125, 0.375, 0.2123], ["Ge", 0.375, 0.125, 0.2123], ["Ge", 0.125, 0.875, 0.2123], ["Ge", 0.375, 0.625, 0.2123], ["Ge", 0.625, 0.375, 0.2123], ["Ge", 0.875, 0.125, 0.2123], ["Ge", 0.625, 0.875, 0.2123], ["Ge", 0.875, 0.625, 0.2123], ["Ge", 0.0, 0.25, 0.1698], ["Ge", 0.25, 0.0, 0.1698], ["Ge", 0.0, 0.75, 0.1698], ["Ge", 0.25, 0.5, 0.1698], ["Ge", 0.5, 0.25, 0.1698], ["Ge", 0.75, 0.0, 0.1698], ["Ge", 0.5, 0.75, 0.1698], ["Ge", 0.75, 0.5, 0.1698], ["Ge", 0.125, 0.125, 0.1274], ["Ge", 0.375, 0.375, 0.1274], ["Ge", 0.125, 0.625, 0.1274], ["Ge", 0.375, 0.875, 0.1274], ["Ge", 0.625, 0.125, 0.1274], ["Ge", 0.875, 0.375, 0.1274], ["Ge", 0.625, 0.625, 0.1274], ["Ge", 0.875, 0.875, 0.1274], ["Ge", 0.0018, 0.0001, 0.0824], ["Ge", 0.2503, 0.2471, 0.087], ["Ge", 0.0049, 0.5007, 0.0849], ["Ge", 0.2508, 0.7461, 0.0837], ["Ge", 0.502, 0.0021, 0.0839], ["Ge", 0.751, 0.2436, 0.0843], ["Ge", 0.5, 0.5093, 0.0825], ["Ge", 0.752, 0.7434, 0.0842], ["Ge", 0.1284, 0.3671, 0.0446], ["Ge", 0.3686, 0.1274, 0.0433], ["Ge", 0.1269, 0.8676, 0.041], ["Ge", 0.3796, 0.6395, 0.0362], ["Ge", 0.6352, 0.3825, 0.0438], ["Ge", 0.872, 0.1196, 0.0383], ["Ge", 0.626, 0.8695, 0.0436], ["Ge", 0.8842, 0.6238, 0.0407], ["Ge", 0.9712, 0.2828, 0.0012], ["Ge", 0.2651, 0.9821, 0.9997], ["Ge", 0.9836, 0.7668, 0.9942], ["Ge", 0.2673, 0.4787, 0.0025], ["Ge", 0.4785, 0.2838, 0.006], ["Ge", 0.7624, 0.9656, 0.9968], ["Ge", 0.4836, 0.7995, 0.992], ["Ge", 0.8152, 0.4443, 0.0055], ["Sc", 0.4073, 0.4173, 0.7056], ["Si", 0.0654, 0.5141, 0.6184], ["Sc", 0.1775, 0.4482, 0.7879], ["O", 0.0707, 0.5192, 0.8938], ["Si", 0.7275, 0.434, 0.7223], ["Si", 0.7449, 0.1771, 0.7223], ["N", 0.4607, 0.4272, 0.5589], ["O", 0.8575, 0.1458, 0.6954], ["O", 0.5466, 0.0227, 0.4783], ["O", 0.3302, 0.2522, 0.5911], ["O", 0.6103, 0.8467, 0.5937], ["Sc", 0.1446, 0.7298, 0.7853], ["Sc", 0.5405, 0.0029, 0.6028], ["O", 0.9927, 0.4861, 0.805], ["Sc", 0.4734, 0.4095, 0.8101], ["Sc", 0.2049, 0.2172, 0.7226], ["O", 0.6867, 0.0792, 0.5771], ["O", 0.135, 0.1864, 0.6682], ["O", 0.4506, 0.1909, 0.8923], ["O", 0.7945, 0.4503, 0.9544], ["Sc", 0.1619, 0.1307, 0.5043], ["O", 0.9238, 0.1529, 0.8868], ["N", 0.2882, 0.8582, 0.7931], ["Sc", 0.0568, 0.0888, 0.9241], ["O", 0.3242, 0.0819, 0.8308], ["Sc", 0.5742, 0.8017, 0.8947], ["O", 0.8001, 0.2652, 0.6175], ["O", 0.1973, 0.7243, 0.4642], ["N", 0.4027, 0.9329, 0.9768], ["O", 0.0817, 0.5961, 0.6586], ["O", 0.7415, 0.8271, 0.8779], ["O", 0.375, 0.8942, 0.4469], ["O", 0.1343, 0.5758, 0.7412], ["Si", 0.4569, 0.7194, 0.6979], ["O", 0.4049, 0.4025, 0.6419], ["Sc", 0.0637, 0.4502, 0.7029], ["Si", 0.6771, 0.554, 0.7962], ["Sc", 0.2881, 0.237, 0.8605], ["N", 0.0222, 0.6994, 0.9475], ["Si", 0.8669, 0.8433, 0.4917], ["O", 0.8701, 0.4121, 0.8777], ["O", 0.2487, 0.6097, 0.8148], ["O", 0.8158, 0.4373, 0.6841], ["Si", 0.1394, 0.3904, 0.5002], ["O", 0.0681, 0.2841, 0.5242], ["Sc", 0.3242, 0.5461, 0.5664], ["Sc", 0.6852, 0.1172, 0.5112], ["Sc", 0.9372, 0.5792, 0.8504], ["O", 0.5128, 0.2351, 0.8121], ["Sc", 0.409, 0.3113, 0.513], ["N", 0.8664, 0.8645, 0.974], ["O", 0.3455, 0.7989, 0.6806], ["O", 0.6016, 0.584, 0.4488], ["Si", 0.0121, 0.9086, 0.8468], ["O", 0.9695, 0.7824, 0.52], ["O", 0.7363, 0.5469, 0.7515], ["O", 0.6997, 0.1152, 0.8494], ["O", 0.3496, 0.4009, 0.7679], ["O", 0.2029, 0.954, 0.5121], ["Sc", 0.6649, 0.8084, 0.5368], ["O", 0.0711, 0.0976, 0.4565], ["Sc", 0.9575, 0.2005, 0.651], ["Sc", 0.933, 0.3372, 0.781], ["O", 0.2288, 0.3946, 0.6913], ["Sc", 0.316, 0.9061, 0.7317], ["O", 0.6408, 0.4397, 0.8995], ["Sc", 0.3248, 0.5951, 0.8688], ["Si", 0.2407, 0.9981, 0.8029], ["O", 0.7385, 0.8304, 0.7678], ["O", 0.2293, 0.0594, 0.7574], ["O", 0.8875, 0.9803, 0.833], ["O", 0.74, 0.679, 0.5662], ["Sc", 0.5103, 0.0599, 0.9409], ["N", 0.7734, 0.7251, 0.4851], ["O", 0.7011, 0.0923, 0.7589], ["O", 0.7705, 0.6272, 0.8226], ["Sc", 0.1479, 0.791, 0.5149], ["O", 0.2009, 0.4866, 0.6032], ["Sc", 0.8013, 0.8076, 0.8193], ["O", 0.2125, 0.2931, 0.4697], ["O", 0.9253, 0.091, 0.6054], ["O", 0.5364, 0.9159, 0.8112], ["O", 0.6259, 0.1842, 0.6927], ["Si", 0.8445, 0.1119, 0.8495], ["Sc", 0.8908, 0.3257, 0.5016], ["Si", 0.1226, 0.6013, 0.9309], ["O", 0.821, 0.6166, 0.9012], ["N", 0.0782, 0.3253, 0.7477], ["O", 0.2791, 0.7264, 0.55], ["O", 0.9204, 0.895, 0.4502], ["O", 0.3925, 0.4193, 0.8672], ["N", 0.9931, 0.7677, 0.8295], ["Sc", 0.8791, 0.7898, 0.9162], ["N", 0.7664, 0.3084, 0.7477], ["Sc", 0.686, 0.239, 0.8019], ["Sc", 0.3829, 0.9723, 0.5089], ["O", 0.6611, 0.4953, 0.6095], ["O", 0.881, 0.3657, 0.4366], ["Sc", 0.5018, 0.3486, 0.9135], ["O", 0.6595, 0.4171, 0.8111], ["Sc", 0.8719, 0.6053, 0.5391], ["O", 0.5945, 0.4223, 0.7027], ["O", 0.391, 0.2269, 0.7032], ["O", 0.164, 0.1993, 0.8977], ["Sc", 0.0352, 0.3324, 0.8873], ["Sc", 0.2244, 0.3195, 0.6363], ["O", 0.5386, 0.5932, 0.796], ["Sc", 0.2092, 0.6722, 0.6948], ["O", 0.1656, 0.0431, 0.9667], ["O", 0.0373, 0.382, 0.6389], ["O", 0.4752, 0.0668, 0.6501], ["O", 0.1636, 0.8028, 0.7292], ["O", 0.0102, 0.9203, 0.8955], ["O", 0.5419, 0.2343, 0.9612], ["O", 0.4537, 0.7107, 0.8619], ["O", 0.4783, 0.7887, 0.7412], ["O", 0.4895, 0.799, 0.5209], ["O", 0.7799, 0.9384, 0.5141], ["Sc", 0.6179, 0.6697, 0.6152], ["Sc", 0.6801, 0.3661, 0.6473], ["O", 0.1143, 0.9891, 0.8265], ["O", 0.8277, 0.204, 0.5409], ["Si", 0.7766, 0.4804, 0.9075], ["O", 0.2451, 0.6565, 0.915], ["O", 0.9847, 0.5623, 0.5827], ["O", 0.3406, 0.1421, 0.509], ["O", 0.3818, 0.5973, 0.7056], ["O", 0.1599, 0.5054, 0.966], ["O", 0.4732, 0.0193, 0.7254], ["O", 0.0051, 0.2574, 0.9509], ["O", 0.5725, 0.278, 0.6054], ["O", 0.396, 0.9277, 0.571], ["O", 0.1592, 0.3408, 0.838], ["O", 0.5772, 0.2588, 0.5181], ["O", 0.7937, 0.4481, 0.5267], ["O", 0.384, 0.3905, 0.9784], ["O", 0.7703, 0.1998, 0.467], ["O", 0.5713, 0.7065, 0.6708], ["Sc", 0.4436, 0.7621, 0.8038], ["Sc", 0.5103, 0.0716, 0.8453], ["Si", 0.8105, 0.1528, 0.5866], ["O", 0.4509, 0.6747, 0.59], ["Si", 0.4428, 0.3365, 0.6006], ["Si", 0.41, 0.7844, 0.5618], ["O", 0.6674, 0.0169, 0.9599], ["O", 0.2527, 0.4505, 0.5205], ["O", 0.5552, 0.7431, 0.9504], ["O", 0.8706, 0.2115, 0.8153], ["Sc", 0.6435, 0.3898, 0.5584], ["N", 0.0294, 0.4761, 0.4823], ["Sc", 0.61, 0.9319, 0.7575], ["O", 0.4138, 0.3871, 0.4482], ["O", 0.5128, 0.9633, 0.8928], ["Si", 0.4897, 0.126, 0.6935]]}, "structure_after_r2scan": {"lattice_angstrom": [[11.361, 0.0, 0.0], [0.0, 11.361, 0.0], [0.0, 0.0, 33.452]], "sites_fractional": [["Ge", 0.9964, 0.0034, 0.4222], ["Ge", 0.2857, 0.3026, 0.4226], ["Ge", 0.9883, 0.4812, 0.4282], ["Ge", 0.2661, 0.7811, 0.4237], ["Ge", 0.4925, 0.9818, 0.4277], ["Ge", 0.771, 0.2598, 0.4166], ["Ge", 0.4996, 0.4951, 0.418], ["Ge", 0.7106, 0.6914, 0.4346], ["Ge", 0.1289, 0.3877, 0.3808], ["Ge", 0.3804, 0.1302, 0.3871], ["Ge", 0.1272, 0.8833, 0.381], ["Ge", 0.3725, 0.6326, 0.3825], ["Ge", 0.6261, 0.3714, 0.3784], ["Ge", 0.8765, 0.1188, 0.3771], ["Ge", 0.629, 0.8576, 0.3881], ["Ge", 0.8702, 0.6217, 0.3876], ["Ge", 0.0051, 0.2514, 0.3394], ["Ge", 0.2538, 0.0076, 0.3405], ["Ge", 0.9975, 0.7493, 0.3423], ["Ge", 0.2519, 0.5078, 0.3385], ["Ge", 0.4983, 0.2463, 0.3393], ["Ge", 0.7436, 0.9912, 0.3405], ["Ge", 0.5019, 0.752, 0.3402], ["Ge", 0.7545, 0.5021, 0.3398], ["Ge", 0.125, 0.125, 0.2972], ["Ge", 0.375, 0.375, 0.2972], ["Ge", 0.125, 0.625, 0.2972], ["Ge", 0.375, 0.875, 0.2972], ["Ge", 0.625, 0.125, 0.2972], ["Ge", 0.875, 0.375, 0.2972], ["Ge", 0.625, 0.625, 0.2972], ["Ge", 0.875, 0.875, 0.2972], ["Ge", 0.0, 0.0, 0.2547], ["Ge", 0.25, 0.25, 0.2547], ["Ge", 0.0, 0.5, 0.2547], ["Ge", 0.25, 0.75, 0.2547], ["Ge", 0.5, 0.0, 0.2547], ["Ge", 0.75, 0.25, 0.2547], ["Ge", 0.5, 0.5, 0.2547], ["Ge", 0.75, 0.75, 0.2547], ["Ge", 0.125, 0.375, 0.2123], ["Ge", 0.375, 0.125, 0.2123], ["Ge", 0.125, 0.875, 0.2123], ["Ge", 0.375, 0.625, 0.2123], ["Ge", 0.625, 0.375, 0.2123], ["Ge", 0.875, 0.125, 0.2123], ["Ge", 0.625, 0.875, 0.2123], ["Ge", 0.875, 0.625, 0.2123], ["Ge", 0.0, 0.25, 0.1698], ["Ge", 0.25, 0.0, 0.1698], ["Ge", 0.0, 0.75, 0.1698], ["Ge", 0.25, 0.5, 0.1698], ["Ge", 0.5, 0.25, 0.1698], ["Ge", 0.75, 0.0, 0.1698], ["Ge", 0.5, 0.75, 0.1698], ["Ge", 0.75, 0.5, 0.1698], ["Ge", 0.125, 0.125, 0.1274], ["Ge", 0.375, 0.375, 0.1274], ["Ge", 0.125, 0.625, 0.1274], ["Ge", 0.375, 0.875, 0.1274], ["Ge", 0.625, 0.125, 0.1274], ["Ge", 0.875, 0.375, 0.1274], ["Ge", 0.625, 0.625, 0.1274], ["Ge", 0.875, 0.875, 0.1274], ["Ge", 0.0013, 0.9976, 0.0836], ["Ge", 0.2497, 0.2473, 0.087], ["Ge", 0.0062, 0.5002, 0.0852], ["Ge", 0.2495, 0.7483, 0.0831], ["Ge", 0.5008, 0.0022, 0.0842], ["Ge", 0.7453, 0.2461, 0.0853], ["Ge", 0.499, 0.5099, 0.0826], ["Ge", 0.7531, 0.7429, 0.0844], ["Ge", 0.1258, 0.3645, 0.0444], ["Ge", 0.3675, 0.126, 0.0426], ["Ge", 0.1243, 0.8704, 0.0396], ["Ge", 0.3763, 0.6372, 0.0355], ["Ge", 0.6311, 0.3837, 0.043], ["Ge", 0.864, 0.1134, 0.0428], ["Ge", 0.6243, 0.8688, 0.0444], ["Ge", 0.8838, 0.6218, 0.0406], ["Ge", 0.9614, 0.2714, 0.0065], ["Ge", 0.2631, 0.9853, 0.997], ["Ge", 0.9828, 0.7632, 0.9931], ["Ge", 0.2607, 0.476, 0.0012], ["Ge", 0.4761, 0.2836, 0.0055], ["Ge", 0.762, 0.9642, 0.9974], ["Ge", 0.4825, 0.7986, 0.9922], ["Ge", 0.8138, 0.4409, 0.0063], ["Sc", 0.3937, 0.4209, 0.7036], ["Si", 0.0545, 0.5202, 0.6157], ["Sc", 0.1722, 0.452, 0.784], ["O", 0.0675, 0.5208, 0.8909], ["Si", 0.7136, 0.4364, 0.7201], ["Si", 0.7288, 0.1786, 0.7195], ["N", 0.4529, 0.4372, 0.5576], ["O", 0.842, 0.1498, 0.6925], ["O", 0.5354, 0.0241, 0.4768], ["O", 0.321, 0.2625, 0.584], ["O", 0.5981, 0.8514, 0.5915], ["Sc", 0.138, 0.7367, 0.7857], ["Sc", 0.528, 0.0077, 0.6007], ["O", 0.9888, 0.4628, 0.8121], ["Sc", 0.4638, 0.4108, 0.8086], ["Sc", 0.1911, 0.2204, 0.7196], ["O", 0.6748, 0.0834, 0.5748], ["O", 0.122, 0.1912, 0.6648], ["O", 0.4467, 0.1903, 0.893], ["O", 0.8128, 0.4472, 0.9547], ["Sc", 0.1499, 0.1328, 0.5031], ["O", 0.93, 0.1651, 0.8798], ["N", 0.2816, 0.8616, 0.7936], ["Sc", 0.053, 0.1032, 0.9224], ["O", 0.3177, 0.0815, 0.8324], ["Sc", 0.5692, 0.7995, 0.8943], ["O", 0.7885, 0.2709, 0.6142], ["O", 0.1876, 0.7256, 0.4637], ["N", 0.4035, 0.9319, 0.9772], ["O", 0.0711, 0.6024, 0.6559], ["O", 0.7362, 0.827, 0.8775], ["O", 0.365, 0.8943, 0.4451], ["O", 0.119, 0.5794, 0.7395], ["Si", 0.4423, 0.7228, 0.6963], ["O", 0.3893, 0.4023, 0.6396], ["Sc", 0.0505, 0.4565, 0.6996], ["Si", 0.6686, 0.5539, 0.7956], ["Sc", 0.2874, 0.24, 0.8615], ["N", 0.0206, 0.6985, 0.946], ["Si", 0.8555, 0.8464, 0.4895], ["O", 0.8588, 0.4168, 0.8765], ["O", 0.2379, 0.6099, 0.8138], ["O", 0.8056, 0.4391, 0.6829], ["Si", 0.1295, 0.3933, 0.4987], ["O", 0.0588, 0.2877, 0.523], ["Sc", 0.3131, 0.552, 0.5642], ["Sc", 0.6714, 0.1223, 0.5094], ["Sc", 0.9247, 0.5811, 0.8508], ["O", 0.5024, 0.2367, 0.8124], ["Sc", 0.3934, 0.3116, 0.5155], ["N", 0.8634, 0.8608, 0.9751], ["O", 0.3322, 0.8045, 0.6796], ["O", 0.5967, 0.5846, 0.4467], ["Si", 0.0032, 0.9122, 0.847], ["O", 0.9563, 0.7867, 0.5186], ["O", 0.7287, 0.5451, 0.751], ["O", 0.6974, 0.1218, 0.8483], ["O", 0.3432, 0.4073, 0.7645], ["O", 0.1897, 0.9556, 0.5093], ["Sc", 0.6531, 0.8129, 0.5348], ["O", 0.0545, 0.1032, 0.456], ["Sc", 0.9446, 0.2056, 0.6488], ["Sc", 0.9158, 0.3422, 0.7756], ["O", 0.2157, 0.3958, 0.6888], ["Sc", 0.3057, 0.9102, 0.7316], ["O", 0.6364, 0.4467, 0.9055], ["Sc", 0.318, 0.5946, 0.8676], ["Si", 0.2336, 0.0015, 0.8034], ["O", 0.7285, 0.8313, 0.7668], ["O", 0.2208, 0.0633, 0.7581], ["O", 0.8804, 0.9833, 0.8312], ["O", 0.7262, 0.6818, 0.5636], ["Sc", 0.5093, 0.0612, 0.9406], ["N", 0.7642, 0.7274, 0.483], ["O", 0.6886, 0.0928, 0.7562], ["O", 0.763, 0.6281, 0.8215], ["Sc", 0.134, 0.7938, 0.5138], ["O", 0.1895, 0.491, 0.6006], ["Sc", 0.7921, 0.811, 0.8184], ["O", 0.2006, 0.2958, 0.4679], ["O", 0.9121, 0.0946, 0.6034], ["O", 0.5303, 0.9195, 0.8097], ["O", 0.6104, 0.1858, 0.6898], ["Si", 0.8419, 0.1181, 0.8457], ["Sc", 0.8808, 0.3285, 0.4998], ["Si", 0.1183, 0.5953, 0.9298], ["O", 0.8164, 0.619, 0.9023], ["N", 0.0628, 0.331, 0.7437], ["O", 0.2674, 0.7323, 0.5483], ["O", 0.9117, 0.8952, 0.4481], ["O", 0.3905, 0.4204, 0.8668], ["N", 0.9843, 0.7702, 0.8305], ["Sc", 0.875, 0.7934, 0.9155], ["N", 0.7463, 0.3092, 0.7449], ["Sc", 0.674, 0.2394, 0.7999], ["Sc", 0.3693, 0.9736, 0.5066], ["O", 0.6498, 0.5, 0.6077], ["O", 0.8754, 0.3672, 0.4344], ["Sc", 0.4972, 0.3499, 0.9138], ["O", 0.6508, 0.4175, 0.811], ["Sc", 0.859, 0.6095, 0.5365], ["O", 0.582, 0.4291, 0.6996], ["O", 0.3763, 0.2285, 0.7011], ["O", 0.1519, 0.23, 0.8974], ["Sc", 0.0312, 0.3413, 0.8696], ["Sc", 0.2119, 0.3241, 0.6334], ["O", 0.5307, 0.594, 0.7952], ["Sc", 0.1944, 0.6802, 0.6938], ["O", 0.1784, 0.044, 0.9593], ["O", 0.0255, 0.3883, 0.6362], ["O", 0.4575, 0.07, 0.6475], ["O", 0.1545, 0.8081, 0.7301], ["O", 0.9975, 0.9274, 0.8955], ["O", 0.5405, 0.235, 0.961], ["O", 0.4458, 0.7127, 0.8611], ["O", 0.4666, 0.7898, 0.74], ["O", 0.4777, 0.801, 0.5191], ["O", 0.7684, 0.9417, 0.5115], ["Sc", 0.6062, 0.6743, 0.6133], ["Sc", 0.6687, 0.3704, 0.6451], ["O", 0.1076, 0.991, 0.8272], ["O", 0.8162, 0.2067, 0.5384], ["Si", 0.775, 0.4819, 0.9094], ["O", 0.2455, 0.6468, 0.9165], ["O", 0.9746, 0.5685, 0.5799], ["O", 0.327, 0.1421, 0.5061], ["O", 0.3658, 0.6012, 0.7034], ["O", 0.1492, 0.4988, 0.9656], ["O", 0.4621, 0.021, 0.7231], ["O", 0.9788, 0.219, 0.9588], ["O", 0.5605, 0.2832, 0.6035], ["O", 0.3848, 0.9324, 0.5687], ["O", 0.1736, 0.3361, 0.8304], ["O", 0.5631, 0.2613, 0.5176], ["O", 0.7829, 0.4512, 0.5242], ["O", 0.3793, 0.3884, 0.978], ["O", 0.7574, 0.2062, 0.4654], ["O", 0.5563, 0.71, 0.6689], ["Sc", 0.4379, 0.7662, 0.8031], ["Sc", 0.5042, 0.0709, 0.8451], ["Si", 0.7984, 0.1569, 0.5841], ["O", 0.439, 0.6797, 0.5884], ["Si", 0.4324, 0.3436, 0.5982], ["Si", 0.3987, 0.7888, 0.56], ["O", 0.6648, 0.0167, 0.9616], ["O", 0.2435, 0.4527, 0.5187], ["O", 0.5568, 0.7448, 0.9508], ["O", 0.8642, 0.213, 0.8097], ["Sc", 0.6338, 0.3952, 0.5564], ["N", 0.0197, 0.4795, 0.4811], ["Sc", 0.6005, 0.9326, 0.755], ["O", 0.4056, 0.3899, 0.4465], ["O", 0.5128, 0.9634, 0.8928], ["Si", 0.4745, 0.1276, 0.6911]]}, "definitions": "The barrier for holes is the channel's valence edge less the insulator's, and that for electrons is the insulator's conduction edge less the channel's. By our own rule, the glass's valence edge passes over one filled level for every 20 anions, which in oxides usually puts it 0.2 to 0.7 eV under the highest, and with nitrogen can put it further. Its conduction edge passes over up to as many empty levels that are spread over fewer than ten atoms.", "run_times": ["r²SCAN and HSE06 on the channel's crystal in our DFT code (8 atoms): 44 s on 16 vCPUs (Intel Xeon).", "melt, quench and vibrations of the glass with PET-MAD, 6 runs (113 atoms): 1,718 to 2,060 s each on 4 vCPUs (AMD EPYC).", "r²SCAN relaxation of the glass in our DFT code, 6 runs (113 atoms): 241 to 870 s each on 16 vCPUs (Intel Xeon).", "levels of the glass in our DFT code, once with HSE06 and twice with dielectric-dependent PBE0, 6 runs (113 atoms): 326 to 711 s each on 16 vCPUs (AMD EPYC, Intel Xeon).", "melt and quench of the insulator on the channel with PET-MAD, 10 runs (242 atoms): 646 to 1,311 s each on 16 vCPUs (AMD EPYC, Intel Xeon).", "r²SCAN relaxation of the stack in our DFT code, 10 runs (242 atoms): 276 to 660 s each on 16 vCPUs (Intel Xeon)."]}